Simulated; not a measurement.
{"formula": "SrY2O4", "space_group": "Pnma", "property": "surface energy and band edges", "of": {"face": "(1 0 1)", "termination": "Y, with SrO2 at 0.56 Å beneath it as cut"}, "method": {"name": "r²SCAN on a slab", "program": "dft"}, "notes": ["The cut breaks 15.0 Y–O (2.26 to 2.36 Å) and 11.3 Sr–O (2.72 to 2.75 Å) bonds per nm², for the two new faces together.", "The slab is bare and stoichiometric. A learned potential (PET-OMat) chose its cut and starting positions, from which r²SCAN relaxed it.", "The remaining notes are on the crystal's structure and ground state.", "The gap in r²SCAN is typically 20 to 30% too narrow, by our tests."], "caution": "Some of these results are doubtful; see the notes after them.", "structure": {"cell": {"a": 10.073, "b": 3.409, "c": 11.921}, "sites": [["Sr", "4c", 0.2472, 0.25, 0.1496], ["Y", "4c", 0.0769, 0.25, 0.3879], ["Y", "4c", 0.0771, 0.25, 0.8895], ["O", "4c", 0.075, 0.25, 0.5774], ["O", "4c", 0.2886, 0.25, 0.825], ["O", "4c", 0.3743, 0.25, 0.5199], ["O", "4c", 0.4855, 0.25, 0.2839]], "relaxed_in": "r²SCAN", "starting_structure": "a measured one from the Crystallography Open Database", "slab": {"atoms": 56, "thickness_A": 15.4, "surface_cell": {"a": 3.41, "b": 15.61, "gamma": 90.0}}}, "values": {"surface_energy_J_per_m2": null, "ionisation_energy_eV": null, "electron_affinity_eV": null}, "ground_state": {"method": "r²SCAN", "program": "dft", "energy_above_hull_meV_per_atom": 0, "magnetic_order": "none"}, "notes_on_the_results": {"notes": ["More than 3.5 Å below the face, neighbouring atoms move 1.2 Å against each other as the slab relaxes, so it may no longer be a piece of this crystal. So its figures are unreliable, and none is given as a value."], "on_the_method": {"known_error": "None applies, since it gives no value."}}, "run_times": {"this_property": ["The learned potential PET-OMat, first guess at the structure, which DFT may not use (28 atoms): 10 s on 4 vCPUs (Intel Xeon).", "The learned potential PET-OMat, screening and relaxations of candidate slabs, 4 runs: from 99 s (at most 128 atoms, 1 face) to 7.2 min (at most 128 atoms, 13 faces) on 16 vCPUs, summing to 15 min.", "r²SCAN relaxation in a fixed cell, 7 runs (cell with vacuum): from 49 s (28 atoms, 10 k-points, 8 steps) to 27 min (112 atoms, 6 k-points, 13 steps) on 16 vCPUs, summing to 70 min.", "r²SCAN single point, 5 runs (28 atoms): from 12 s (36 k-points) to 34 s (48 k-points) on 4 vCPUs (AMD EPYC), summing to 1.8 min.", "r²SCAN single point, 12 runs: from 13 s (56 atoms, 18 k-points) to 24 min (84 atoms, 12 k-points, cell with vacuum) on 16 vCPUs (AMD EPYC), summing to 55 min.", "r²SCAN single point with band energies, 3 runs (cell with vacuum): from 4.7 min (56 atoms, 12 k-points, bands at 23 k-points) to 33 min (168 atoms, 6 k-points, bands at 14 k-points) on 16 vCPUs (AMD EPYC), summing to 44 min.", "r²SCAN single point with band energies, 2 runs (28 atoms, bands at 1 k-point): 11 s (24 k-points) and 26 s (12 k-points) on 4 vCPUs (AMD EPYC).", "HSE06 single point with band energies (28 atoms, 12 k-points, bands at 1 k-point): 99 s on 16 vCPUs (Intel Xeon).", "HSE06 single point, 2 runs (8 k-points, cell with vacuum): 3.6 min (28 atoms) and 12 min (56 atoms) on 16 vCPUs (AMD EPYC).", "HSE06 single point (112 atoms, 4 k-points, cell with vacuum): 71 min on 32 vCPUs (AMD EPYC).", "r²SCAN single point, with its SCF unconverged (84 atoms, 12 k-points, cell with vacuum): 4.9 min on 16 vCPUs (AMD EPYC).", "Together these used 94 vCPU-hours.", "These runs were for 5 cuts of its faces together."]}}